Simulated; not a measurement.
{"material": "amorphous Ti₇₁Nb₂₉ oxide", "nominal_atomic_percent": {"Nb": 9.22, "O": 68.2, "Ti": 22.58}, "how_its_cells_were_made": "The learned potential PET-MAD-S 1.6 cooled 6 melts of about 101 atoms (starting temperature 3400 to 3700 K) at 74 to 81 K/ps, with its pressure corrected to DFT's, to 45% of their starting temperature, and then to 300 K in a few ps. VASP, in r²SCAN+rVV10 without spin, then relaxed each glass's atoms and volume at 0 K. Springs kept the hot anions from pairing. So fast a quench leaves more disorder than a real glass has, and the composition may really crystallise or unmix.", "cell": "Number 3 of 6. One cell's values scatter about the glass's.", "atoms_in_the_cell": {"Nb": 10, "O": 69, "Ti": 22}, "structure": {"method": "A learned potential's quench, last relaxed in r²SCAN+rVV10 by our DFT code.", "cubic_cell_side_angstrom": 10.681, "positions_angstrom": {"Nb": [[0.73, 9.64, 8.0], [7.44, 0.02, 5.13], [3.68, 4.5, 10.57], [7.28, 7.1, 4.45], [9.6, 0.23, 2.74], [5.82, 4.56, 2.8], [5.39, 9.38, 10.2], [1.11, 0.1, 5.04], [1.06, 7.83, 2.85], [1.99, 1.17, 10.59]], "O": [[6.46, 6.62, 6.29], [9.42, 2.74, 4.72], [2.75, 10.05, 4.58], [3.08, 6.42, 7.09], [5.47, 0.01, 1.0], [2.65, 3.22, 0.68], [5.1, 5.17, 7.71], [5.14, 3.52, 10.13], [5.52, 0.61, 4.03], [1.45, 10.12, 10.0], [6.57, 9.02, 4.91], [3.79, 9.65, 9.1], [3.1, 1.62, 9.21], [4.82, 0.16, 6.32], [9.27, 10.68, 4.73], [7.74, 10.19, 6.98], [5.51, 7.93, 8.72], [6.86, 3.24, 8.18], [9.65, 4.41, 2.22], [1.56, 4.29, 6.96], [8.9, 7.28, 5.29], [0.09, 4.7, 4.85], [1.15, 7.97, 0.97], [8.11, 1.18, 9.32], [3.34, 2.0, 4.38], [5.36, 6.41, 3.56], [8.17, 4.51, 6.22], [7.77, 7.83, 2.78], [10.18, 0.37, 8.42], [2.89, 7.08, 2.98], [6.98, 2.09, 0.71], [5.59, 0.6, 9.03], [5.64, 3.65, 4.78], [1.63, 3.62, 2.97], [10.67, 6.37, 7.2], [0.94, 1.75, 5.97], [3.83, 8.58, 0.63], [7.23, 2.95, 2.99], [0.58, 1.23, 3.49], [1.47, 7.31, 4.98], [9.87, 3.14, 7.74], [7.4, 9.4, 10.03], [0.4, 9.53, 3.42], [2.61, 0.87, 1.68], [1.51, 7.97, 8.57], [0.27, 9.46, 6.17], [4.29, 8.02, 5.66], [4.44, 5.48, 1.44], [2.22, 10.6, 7.26], [3.44, 4.93, 5.13], [6.95, 4.85, 1.38], [8.8, 3.54, 10.27], [0.4, 2.04, 10.39], [8.05, 5.93, 8.64], [6.11, 7.93, 0.81], [4.79, 2.85, 2.32], [9.34, 9.73, 1.33], [0.27, 5.67, 9.57], [7.45, 5.23, 3.95], [7.01, 1.8, 5.68], [8.99, 7.16, 0.15], [2.86, 4.4, 8.82], [7.64, 0.29, 2.97], [4.11, 2.55, 6.95], [9.52, 1.97, 1.98], [2.85, 6.43, 10.04], [9.63, 8.61, 8.57], [4.76, 8.92, 3.06], [10.43, 6.74, 3.2]], "Ti": [[9.63, 2.27, 9.27], [1.6, 5.88, 8.34], [10.55, 6.43, 5.37], [8.45, 10.14, 8.61], [4.94, 7.06, 7.29], [2.34, 8.19, 10.3], [2.93, 2.42, 2.65], [3.93, 0.48, 7.95], [9.57, 6.75, 9.09], [0.14, 3.34, 6.24], [6.16, 1.25, 2.14], [7.03, 4.97, 7.52], [3.5, 4.32, 6.96], [6.43, 2.19, 9.54], [4.9, 2.03, 5.32], [4.68, 7.47, 2.02], [4.57, 9.66, 4.7], [7.69, 3.42, 4.86], [3.21, 6.66, 4.86], [10.55, 3.27, 3.24], [8.32, 3.53, 1.33], [8.04, 8.35, 0.99]]}}, "density": {"method": "The volume that VASP's r²SCAN+rVV10 gave after the learned potential's quench.", "known_error": "It was 4% from the measured density (root mean square) in 45 oxide glasses and dense films.", "g_per_cm3": 4.21}, "thermal_conductivity": {"method": "Calculated by the harmonic theory of Allen and Feldman, in r²SCAN+rVV10 without spin, by our plane-wave PAW DFT code. That relaxed the cell's atoms again at its volume, to 0.003 eV/Å, and found its force constants by perturbation theory, at 500 eV and Γ. They were interpolated to 4×4×4 wavevectors, with the long-ranged forces of the Born charges. A mode's diffusivity sums its couplings to the others by the heat flux, and we gave that sum's delta function a Gaussian's standard deviation of 1.2 meV, which is four spacings of the lower half of the modes. The modes have Bose–Einstein statistics, and the structure is frozen at every temperature. Anharmonicity, the long free paths of sound waves, any electrons' heat and a film's interfaces are left out.", "known_error": "It usually reads low, and it failed its check on films. For about 55 bulk oxide glasses at room temperature, it gave a median 0.8 of the measured value, and 0.65 to 1.1 for eight in ten. About a quarter of those were measured as diffusivities, which we multiplied by our own heat capacities. For 19 oxide and nitride films the median was 0.8 too, but that range was 0.5 to 1.6, and it predicted the changes between one laboratory's films no better than assuming none. In–Zn and In–Ga–Zn oxides read 0.45 to 0.75, and no oxide of Hf or Zr could be checked. Other temperatures are nearly unchecked, and the cold values can be much lower still, as Si₃N₄'s was at 100 K.", "at_300_k_w_per_m_k": 1.06, "along_x_y_and_z_at_300_k_w_per_m_k": [1.09, 0.995, 1.09], "by_temperature_w_per_m_k": {"100 K": 0.489, "150 K": 0.708, "200 K": 0.865, "250 K": 0.978, "300 K": 1.06, "400 K": 1.17, "500 K": 1.23, "600 K": 1.26}}, "dielectric_response": {"method": "Perturbation theory in r²SCAN+rVV10 by our DFT code, on a shifted 2×2×2 mesh, with the ions' part from the harmonic modes at Γ. One soft mode can dominate that part in a cell.", "known_error": "These weren't themselves checked against measurements. In 356 oxide cells both constants were a median 2% above those of a method in VASP, whose static constant erred by about 25% against measured oxides. That one was 1.6 to 1.8 times too high for five of nine films with much La or Zr, and only 0.4 to 0.6 of the four highest measured constants, those of Nb₂O₅, SrTa₂O₆, LaLuO₃ and a bismuth borate.", "electronic_dielectric_constant": 5.4, "static_dielectric_constant": 29.5, "mean_born_charges_e": {"Nb": 6.28, "O": -2.66, "Ti": 5.49}}, "run_times": ["r²SCAN+rVV10 relaxation, perturbation theory with a field and Allen–Feldman sums in our DFT code (101 atoms): 560 s on 16 vCPUs (AMD EPYC)."]}